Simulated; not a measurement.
{"formula": "C13H10O5", "space_group": "P-1", "property": "electric field gradients and quadrupole couplings", "method": {"name": "r²SCAN+rVV10", "program": "dft", "known_error": "In our tests on 74 crystals, 83 quadrupole couplings of various elements lay typically 10% from the measured ones, and within 25% four times in five, though small ones can be far off."}, "notes": ["The gradients are for atoms at rest. Vzz is the tensor's principal value of largest size. A coupling is the size of eQVzz/h, for the isotope's tabulated quadrupole moment Q (Stone, IAEA, INDC(NDS)-0833, 2021). A site's number counts its element's sites in the structure's order.", "Our tests had no ²H. Where water or a CH₃, NH₃ or NH₄ group turns, a measured coupling is an average, and can be far smaller.", "The remaining notes are on the crystal's structure and ground state.", "In a crystal of molecules, the gap in r²SCAN+rVV10 was typically 35 to 45% narrower than by G₀W₀ in our tests."], "caution": "Some of these results are doubtful; see the notes after them.", "structure": {"cell": {"a": 6.889, "b": 8.534, "c": 9.505, "alpha": 83.28, "beta": 88.21, "gamma": 74.8}, "sites": [["C", "2i", 0.0143, 0.3482, 0.2837], ["C", "2i", 0.0382, 0.2538, 0.4155], ["C", "2i", 0.0904, 0.702, 0.4722], ["C", "2i", 0.1431, 0.5117, 0.7409], ["C", "2i", 0.1811, 0.281, 0.1891], ["C", "2i", 0.2154, 0.1145, 0.4137], ["C", "2i", 0.2425, 0.5583, 0.4947], ["C", "2i", 0.2341, 0.7015, 0.0533], ["C", "2i", 0.2693, 0.4653, 0.6277], ["C", "2i", 0.2906, 0.918, 0.1627], ["C", "2i", 0.3401, 0.1482, 0.2808], ["C", "2i", 0.3673, 0.0442, 0.8226], ["C", "2i", 0.4368, 0.0017, 0.2071], ["H", "2i", 0.0677, 0.7765, 0.3706], ["H", "2i", 0.1634, 0.4404, 0.844], ["H", "2i", 0.1456, 0.6571, 0.1385], ["H", "2i", 0.1335, 0.7888, 0.9777], ["H", "2i", 0.2644, 0.9781, 0.7914], ["H", "2i", 0.3267, 0.6002, 0.0025], ["H", "2i", 0.341, 0.5143, 0.4086], ["H", "2i", 0.3078, 0.148, 0.8813], ["H", "2i", 0.3892, 0.3534, 0.6417], ["H", "2i", 0.4319, 0.8409, 0.6079], ["O", "2i", 0.1093, 0.9749, 0.1745], ["O", "2i", 0.2012, 0.3248, 0.0651], ["O", "2i", 0.2616, -0.0023, 0.5037], ["O", "2i", 0.3732, 0.778, 0.1102], ["O", "2i", 0.4765, 0.233, 0.3221]], "relaxed_in": "r²SCAN+rVV10", "starting_structure": "a measured one from the Crystallography Open Database"}, "values": {"sites": {"C1": {"Vzz_1e21_V_per_m2": 2.91, "asymmetry": 0.34}, "C2": {"Vzz_1e21_V_per_m2": 2.86, "asymmetry": 0.34}, "C3": {"Vzz_1e21_V_per_m2": 3.48, "asymmetry": 0.09}, "C4": {"Vzz_1e21_V_per_m2": 3.49, "asymmetry": 0.17}, "C5": {"Vzz_1e21_V_per_m2": 4.76, "asymmetry": 0.05}, "C6": {"Vzz_1e21_V_per_m2": 4.99, "asymmetry": 0.15}, "C7": {"Vzz_1e21_V_per_m2": 3.55, "asymmetry": 0.07}, "C8": {"Vzz_1e21_V_per_m2": 5.11, "asymmetry": 0.1}, "C9": {"Vzz_1e21_V_per_m2": 3.55, "asymmetry": 0.03}, "C10": {"Vzz_1e21_V_per_m2": -3.32, "asymmetry": 0.98}, "C11": {"Vzz_1e21_V_per_m2": 2.9, "asymmetry": 0.08}, "C12": {"Vzz_1e21_V_per_m2": 4.4, "asymmetry": 0.06}, "C13": {"Vzz_1e21_V_per_m2": -1.94, "asymmetry": 0.88}, "H1": {"Vzz_1e21_V_per_m2": 2.79, "asymmetry": 0.05, "isotope": "2H", "quadrupole_coupling_size_MHz": 0.193, "highest_NQR_line_MHz": 0.147}, "H2": {"Vzz_1e21_V_per_m2": 2.74, "asymmetry": 0.04, "isotope": "2H", "quadrupole_coupling_size_MHz": 0.19, "highest_NQR_line_MHz": 0.144}, "H3": {"Vzz_1e21_V_per_m2": 2.77, "asymmetry": 0.09, "isotope": "2H", "quadrupole_coupling_size_MHz": 0.192, "highest_NQR_line_MHz": 0.148}, "H4": {"Vzz_1e21_V_per_m2": 2.7, "asymmetry": 0.1, "isotope": "2H", "quadrupole_coupling_size_MHz": 0.187, "highest_NQR_line_MHz": 0.145}, "H5": {"Vzz_1e21_V_per_m2": 2.85, "asymmetry": 0.01, "isotope": "2H", "quadrupole_coupling_size_MHz": 0.197, "highest_NQR_line_MHz": 0.148}, "H6": {"Vzz_1e21_V_per_m2": 2.82, "asymmetry": 0.09, "isotope": "2H", "quadrupole_coupling_size_MHz": 0.195, "highest_NQR_line_MHz": 0.151}, "H7": {"Vzz_1e21_V_per_m2": 2.81, "asymmetry": 0.05, "isotope": "2H", "quadrupole_coupling_size_MHz": 0.194, "highest_NQR_line_MHz": 0.148}, "H8": {"Vzz_1e21_V_per_m2": 2.8, "asymmetry": 0.01, "isotope": "2H", "quadrupole_coupling_size_MHz": 0.194, "highest_NQR_line_MHz": 0.145}, "H9": {"Vzz_1e21_V_per_m2": 2.84, "asymmetry": 0.04, "isotope": "2H", "quadrupole_coupling_size_MHz": 0.196, "highest_NQR_line_MHz": 0.149}, "H10": {"Vzz_1e21_V_per_m2": 3.5, "asymmetry": 0.16, "isotope": "2H", "quadrupole_coupling_size_MHz": 0.242, "highest_NQR_line_MHz": 0.191}, "O1": {"Vzz_1e21_V_per_m2": -14.4, "asymmetry": 0.05, "Vzz_axis": "at 88° to its shortest bond (to C)", "isotope": "17O", "quadrupole_coupling_size_MHz": 8.94, "highest_NQR_line_MHz": 2.68}, "O2": {"Vzz_1e21_V_per_m2": -17.3, "asymmetry": 0.32, "Vzz_axis": "at 89° to its shortest bond (to C)", "isotope": "17O", "quadrupole_coupling_size_MHz": 10.7, "highest_NQR_line_MHz": 3.15}, "O3": {"Vzz_1e21_V_per_m2": -16.9, "asymmetry": 0.18, "Vzz_axis": "at 89° to its shortest bond (to C)", "isotope": "17O", "quadrupole_coupling_size_MHz": 10.4, "highest_NQR_line_MHz": 3.11}, "O4": {"Vzz_1e21_V_per_m2": 15.6, "asymmetry": 0.36, "Vzz_axis": "at 34° to its shortest bond (to C)", "isotope": "17O", "quadrupole_coupling_size_MHz": 9.65, "highest_NQR_line_MHz": 2.83}, "O5": {"Vzz_1e21_V_per_m2": 16.9, "asymmetry": 1.0, "isotope": "17O", "quadrupole_coupling_size_MHz": 10.5, "highest_NQR_line_MHz": 2.77}}}, "ground_state": {"method": "r²SCAN+rVV10", "program": "dft", "energy_above_hull_meV_per_atom": 281, "magnetic_order": "none"}, "notes_on_the_results": {"notes": ["By Löwdin's projections, O2's p orbital along the axis of Vzz holds 1.84 electrons, and the two across it 1.43 each on average; O3's p orbital along the axis of Vzz holds 1.85 electrons, and the two across it 1.44 each on average; O5's p orbital along the axis of Vzz holds 1.30 electrons, and the two across it 1.79 each on average. These counts move charge from anions to cations, so they compare only between sites with like neighbours, and to about 0.03 electron. In our tests such counts followed large changes of a gradient, but not always those of about 10%.", "Where the asymmetry is near 1, Vzz's sign and axis say little.", "The remaining notes are on the crystal's structure and ground state.", "Its volume ends 7% smaller than in the measured structure from which it began. The calculation leaves out thermal and zero-point expansion."]}, "run_times": {"this_property": ["r²SCAN+rVV10 single point with electric field gradients (56 atoms, 72 k-points): 28 s on 16 vCPUs (Intel Xeon).", "r²SCAN+rVV10 single point (56 atoms, 72 k-points): 36 s on 16 vCPUs (AMD EPYC).", "Together these used 17 vCPU-minutes."]}}